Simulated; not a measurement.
{"formula": "NiIr3Si2", "space_group": "Pmc2_1", "property": "Bader charges", "method": {"name": "r²SCAN, with Bader's analysis of the density", "program": "our DFT code", "known_error": "In our tests on over 100 crystals, our DFT code's and VASP's mean charges of an element differed by 0.01 e in the median, and by about 0.3 e at most, in perchlorates, where our DFT code's match a calculation with all the electrons."}, "notes": ["Sites are numbered by element in the order of the structure's list, and are given only where an element's atoms differ by 0.05 e or more.", "A Bader charge is not an oxidation state: in a salt it's usually smaller, and in an alloy it also counts how the atoms share the space.", "Our own script averages the atoms' charges, and gives any maximum of the density on a bond between two like atoms of a non-metal or metalloid to those atoms.", "Electrons between the atoms, as in an electride, count as an atom's unless the density has a maximum there.", "The values leave out spin–orbit coupling."], "caution": "The crystal's structure or ground state is in some doubt; see the notes after the results.", "structure": {"cell": {"a": 3.917, "b": 7.467, "c": 5.309}, "sites": [["Ni", "2a", 0, 0.0446, 0], ["Ir", "2a", 0, 0.3128, 0.3708], ["Ir", "2b", 0.5, 0.169, 0.7002], ["Ir", "2b", 0.5, 0.4466, 0.0556], ["Si", "2a", 0, 0.3482, 0.822], ["Si", "2b", 0.5, 0.1434, 0.2472]], "relaxed_in": "r²SCAN", "starting_structure": "a calculated one from the Alexandria database"}, "values": {"mean_charges_e": {"Ni": 0.13, "Ir": -1.04, "Si": 1.49}, "charges_of_unlike_sites_e": {"Ir1": -1.08, "Ir2": -1.25, "Ir3": -0.78}, "mean_basin_volumes_Å3": {"Ni": 10.5, "Ir": 17.2, "Si": 7.7}}, "ground_state": {"method": "r²SCAN", "program": "our DFT code", "energy_above_hull_meV_per_atom": 74, "magnetic_order": "antiferromagnetic", "kind_of_order_is_decided_in_this_method": false}, "notes_on_the_results": {"notes": ["The remaining notes are on the crystal's structure and ground state.", "Another structure of this formula, one from OQMD in space group P-4m2, lies 40 meV per atom below the crystal.", "The magnetic order is undecided, since the lowest states are too close to rank with confidence. Only some starts reach its moments, and DFT often gives such a metal moments that the real one lacks, so this one's may not be real.", "Spin–orbit coupling takes the ground state's largest spin moment from 0.25 to 0.16 μB."]}, "run_times": {"this_property": ["Our DFT code, r²SCAN single point with Bader charges (24 atoms, 280 k-points, spin-polarised): 2.3 min on 16 vCPUs (Intel Xeon)."]}}